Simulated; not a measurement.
{"formula": "La3Si2O7Cl3", "space_group": "P2_1", "property": "infrared spectrum", "method": {"name": "r²SCAN, from the harmonic vibrations at Γ and the Born charges", "program": "dft", "known_error": "In our tests of r²SCAN on 200 measured infrared and Raman lines of 41 crystals, half of the frequencies were within 1.6% and nine in ten within 7%, soft ones worst, but no intensity was compared with a measurement."}, "notes": ["By symmetry, the optical modes are 44A + 43B, seen in both Raman and infrared spectra.", "Only a few kinds of bond are examined in naming a mode's motion, so it may also stretch others.", "The lines are at their harmonic, transverse frequencies. Stability away from Γ wasn't calculated. Intensities are areas, averaged over directions and for a mole of the formula as it's written. A relative one has the largest as 100. Brackets give the direction of the field that is absorbed. Only the main shares of the kinetic energy are given.", "The remaining notes are on the crystal's structure and ground state.", "The gap in r²SCAN is typically 20 to 30% too narrow, by our tests."], "values": {"infrared_active_lines": 87, "strongest_line_cm-1": 919, "its_intensity_km_per_mol": 867, "total_intensity_km_per_mol": 10507, "highest_polar_longitudinal_frequency_cm-1": 1089, "lines": [{"frequency_cm-1": 60, "symmetry": "A (∥ b)", "relative_intensity": 0, "raman_active": true, "kinetic_energy": "La 73%"}, {"frequency_cm-1": 64, "symmetry": "A (∥ b)", "relative_intensity": 0, "raman_active": true, "kinetic_energy": "La 75%"}, {"frequency_cm-1": 78, "symmetry": "A (∥ b)", "relative_intensity": 0, "raman_active": true, "kinetic_energy": "La 74%"}, {"frequency_cm-1": 81, "symmetry": "B (⊥ b)", "relative_intensity": 2, "raman_active": true, "kinetic_energy": "La 76%, O 15%"}, {"frequency_cm-1": 83, "symmetry": "A (∥ b)", "relative_intensity": 3, "raman_active": true, "kinetic_energy": "La 72%, Cl 18%"}, {"frequency_cm-1": 86, "symmetry": "B (⊥ b)", "relative_intensity": 0, "raman_active": true, "kinetic_energy": "La 90%"}, {"frequency_cm-1": 93, "symmetry": "B (⊥ b)", "relative_intensity": 9, "raman_active": true, "kinetic_energy": "La 69%, Cl 21%"}, {"frequency_cm-1": 93, "symmetry": "A (∥ b)", "relative_intensity": 2, "raman_active": true, "kinetic_energy": "La 58%, Cl 29%"}, {"frequency_cm-1": 103, "symmetry": "A (∥ b)", "relative_intensity": 0, "raman_active": true, "kinetic_energy": "La 74%, Cl 17%"}, {"frequency_cm-1": 105, "symmetry": "A (∥ b)", "relative_intensity": 7, "raman_active": true, "kinetic_energy": "Cl 68%, La 23%"}, {"frequency_cm-1": 107, "symmetry": "B (⊥ b)", "relative_intensity": 2, "raman_active": true, "kinetic_energy": "Cl 57%, La 34%"}, {"frequency_cm-1": 116, "symmetry": "B (⊥ b)", "relative_intensity": 18, "raman_active": true, "kinetic_energy": "La 57%, Cl 38%"}, {"frequency_cm-1": 118, "symmetry": "A (∥ b)", "relative_intensity": 11, "raman_active": true, "kinetic_energy": "Cl 48%, La 31%, O 17%"}, {"frequency_cm-1": 118, "symmetry": "B (⊥ b)", "relative_intensity": 8, "raman_active": true, "kinetic_energy": "La 63%, O 19%, Cl 16%"}, {"frequency_cm-1": 123, "symmetry": "B (⊥ b)", "relative_intensity": 14, "raman_active": true, "kinetic_energy": "La 55%, Cl 36%"}, {"frequency_cm-1": 129, "symmetry": "A (∥ b)", "relative_intensity": 1, "raman_active": true, "kinetic_energy": "La 55%, Cl 30%"}, {"frequency_cm-1": 135, "symmetry": "A (∥ b)", "relative_intensity": 1, "raman_active": true, "kinetic_energy": "Cl 64%, La 30%"}, {"frequency_cm-1": 138, "symmetry": "B (⊥ b)", "relative_intensity": 14, "raman_active": true, "kinetic_energy": "Cl 65%, La 24%"}, {"frequency_cm-1": 139, "symmetry": "A (∥ b)", "relative_intensity": 2, "raman_active": true, "kinetic_energy": "La 32%, O 32%, Cl 30%"}, {"frequency_cm-1": 147, "symmetry": "B (⊥ b)", "relative_intensity": 8, "raman_active": true, "kinetic_energy": "Cl 53%, La 26%, O 18%"}, {"frequency_cm-1": 149, "symmetry": "A (∥ b)", "relative_intensity": 1, "raman_active": true, "kinetic_energy": "Cl 36%, La 34%, O 24%"}, {"frequency_cm-1": 150, "symmetry": "B (⊥ b)", "relative_intensity": 25, "raman_active": true, "kinetic_energy": "La 39%, O 32%, Cl 23%"}, {"frequency_cm-1": 155, "symmetry": "A (∥ b)", "relative_intensity": 33, "raman_active": true, "kinetic_energy": "Cl 39%, La 29%, O 28%"}, {"frequency_cm-1": 156, "symmetry": "B (⊥ b)", "relative_intensity": 12, "raman_active": true, "kinetic_energy": "Cl 49%, La 31%, O 17%"}, {"frequency_cm-1": 164, "symmetry": "A (∥ b)", "relative_intensity": 0, "raman_active": true, "kinetic_energy": "La 39%, Cl 32%, O 26%"}, {"frequency_cm-1": 165, "symmetry": "B (⊥ b)", "relative_intensity": 19, "raman_active": true, "kinetic_energy": "La 46%, Cl 30%, O 20%"}, {"frequency_cm-1": 166, "symmetry": "A (∥ b)", "relative_intensity": 0, "raman_active": true, "kinetic_energy": "Cl 48%, O 37%"}, {"frequency_cm-1": 169, "symmetry": "B (⊥ b)", "relative_intensity": 0, "raman_active": true, "kinetic_energy": "Cl 60%, O 31%"}, {"frequency_cm-1": 175, "symmetry": "B (⊥ b)", "relative_intensity": 3, "raman_active": true, "kinetic_energy": "O 41%, Cl 32%, La 16%"}, {"frequency_cm-1": 176, "symmetry": "A (∥ b)", "relative_intensity": 2, "raman_active": true, "kinetic_energy": "Cl 70%, O 21%"}, {"frequency_cm-1": 180, "symmetry": "A (∥ b)", "relative_intensity": 1, "raman_active": true, "kinetic_energy": "O 54%, La 22%, Cl 16%"}, {"frequency_cm-1": 181, "symmetry": "B (⊥ b)", "relative_intensity": 0, "raman_active": true, "kinetic_energy": "O 39%, Cl 28%, La 26%"}, {"frequency_cm-1": 183, "symmetry": "A (∥ b)", "relative_intensity": 0, "raman_active": true, "kinetic_energy": "Cl 59%, O 20%, La 17%"}, {"frequency_cm-1": 188, "symmetry": "B (⊥ b)", "relative_intensity": 7, "raman_active": true, "kinetic_energy": "Cl 59%, La 26%"}, {"frequency_cm-1": 193, "symmetry": "A (∥ b)", "relative_intensity": 1, "raman_active": true, "kinetic_energy": "Cl 61%, O 27%"}, {"frequency_cm-1": 194, "symmetry": "B (⊥ b)", "relative_intensity": 0, "raman_active": true, "kinetic_energy": "Cl 55%, O 23%, La 20%"}, {"frequency_cm-1": 198, "symmetry": "B (⊥ b)", "relative_intensity": 9, "raman_active": true, "kinetic_energy": "Cl 46%, O 35%"}, {"frequency_cm-1": 207, "symmetry": "A (∥ b)", "relative_intensity": 6, "raman_active": true, "kinetic_energy": "Cl 35%, O 35%, La 22%"}, {"frequency_cm-1": 210, "symmetry": "B (⊥ b)", "relative_intensity": 60, "raman_active": true, "kinetic_energy": "O 61%, La 23%", "motion": "stretches La–O"}, {"frequency_cm-1": 211, "symmetry": "A (∥ b)", "relative_intensity": 0, "raman_active": true, "kinetic_energy": "Cl 46%, O 38%"}, {"frequency_cm-1": 213, "symmetry": "B (⊥ b)", "relative_intensity": 0, "raman_active": true, "kinetic_energy": "Cl 43%, O 40%"}, {"frequency_cm-1": 226, "symmetry": "B (⊥ b)", "relative_intensity": 3, "raman_active": true, "kinetic_energy": "Cl 55%, O 33%"}, {"frequency_cm-1": 227, "symmetry": "A (∥ b)", "relative_intensity": 5, "raman_active": true, "kinetic_energy": "O 59%, La 17%"}, {"frequency_cm-1": 235, "symmetry": "B (⊥ b)", "relative_intensity": 15, "raman_active": true, "kinetic_energy": "O 48%, Cl 33%"}, {"frequency_cm-1": 243, "symmetry": "A (∥ b)", "relative_intensity": 0, "raman_active": true, "kinetic_energy": "O 51%, Cl 41%"}, {"frequency_cm-1": 255, "symmetry": "A (∥ b)", "relative_intensity": 0, "raman_active": true, "kinetic_energy": "O 59%, Cl 29%", "motion": "stretches La–O"}, {"frequency_cm-1": 257, "symmetry": "B (⊥ b)", "relative_intensity": 5, "raman_active": true, "kinetic_energy": "O 58%, Cl 32%"}, {"frequency_cm-1": 265, "symmetry": "A (∥ b)", "relative_intensity": 48, "raman_active": true, "kinetic_energy": "O 72%", "motion": "stretches La–O"}, {"frequency_cm-1": 269, "symmetry": "A (∥ b)", "relative_intensity": 0, "raman_active": true, "kinetic_energy": "O 65%, Cl 15%", "motion": "stretches La–O"}, {"frequency_cm-1": 274, "symmetry": "B (⊥ b)", "relative_intensity": 11, "raman_active": true, "kinetic_energy": "O 68%", "motion": "stretches La–O"}, {"frequency_cm-1": 292, "symmetry": "B (⊥ b)", "relative_intensity": 3, "raman_active": true, "kinetic_energy": "O 75%, Si 18%", "motion": "stretches La–O"}, {"frequency_cm-1": 320, "symmetry": "B (⊥ b)", "relative_intensity": 3, "raman_active": true, "kinetic_energy": "O 85%", "motion": "bends Si₂O₇ groups"}, {"frequency_cm-1": 322, "symmetry": "A (∥ b)", "relative_intensity": 0, "raman_active": true, "kinetic_energy": "O 85%", "motion": "bends Si₂O₇ groups"}, {"frequency_cm-1": 337, "symmetry": "A (∥ b)", "relative_intensity": 1, "raman_active": true, "kinetic_energy": "O 87%", "motion": "bends Si₂O₇ groups"}, {"frequency_cm-1": 343, "symmetry": "B (⊥ b)", "relative_intensity": 1, "raman_active": true, "kinetic_energy": "O 89%", "motion": "bends Si₂O₇ groups"}, {"frequency_cm-1": 360, "symmetry": "B (⊥ b)", "relative_intensity": 2, "raman_active": true, "kinetic_energy": "O 87%", "motion": "bends Si₂O₇ groups"}, {"frequency_cm-1": 360, "symmetry": "A (∥ b)", "relative_intensity": 0, "raman_active": true, "kinetic_energy": "O 91%", "motion": "bends Si₂O₇ groups"}, {"frequency_cm-1": 403, "symmetry": "A (∥ b)", "relative_intensity": 0, "raman_active": true, "kinetic_energy": "O 97%", "motion": "bends Si₂O₇ groups"}, {"frequency_cm-1": 405, "symmetry": "B (⊥ b)", "relative_intensity": 5, "raman_active": true, "kinetic_energy": "O 96%", "motion": "bends Si₂O₇ groups"}, {"frequency_cm-1": 420, "symmetry": "A (∥ b)", "relative_intensity": 3, "raman_active": true, "kinetic_energy": "O 88%", "motion": "bends Si₂O₇ groups"}, {"frequency_cm-1": 422, "symmetry": "B (⊥ b)", "relative_intensity": 8, "raman_active": true, "kinetic_energy": "O 89%", "motion": "bends Si₂O₇ groups"}, {"frequency_cm-1": 452, "symmetry": "B (⊥ b)", "relative_intensity": 0, "raman_active": true, "kinetic_energy": "O 72%, Si 26%", "motion": "bends Si₂O₇ groups"}, {"frequency_cm-1": 457, "symmetry": "A (∥ b)", "relative_intensity": 0, "raman_active": true, "kinetic_energy": "O 70%, Si 27%", "motion": "bends Si₂O₇ groups"}, {"frequency_cm-1": 478, "symmetry": "A (∥ b)", "relative_intensity": 30, "raman_active": true, "kinetic_energy": "O 67%, Si 32%", "motion": "bends Si₂O₇ groups"}, {"frequency_cm-1": 489, "symmetry": "B (⊥ b)", "relative_intensity": 45, "raman_active": true, "kinetic_energy": "O 68%, Si 30%", "motion": "bends Si₂O₇ groups"}, {"frequency_cm-1": 494, "symmetry": "A (∥ b)", "relative_intensity": 2, "raman_active": true, "kinetic_energy": "O 72%, Si 27%", "motion": "bends Si₂O₇ groups"}, {"frequency_cm-1": 502, "symmetry": "B (⊥ b)", "relative_intensity": 55, "raman_active": true, "kinetic_energy": "O 76%, Si 23%", "motion": "bends Si₂O₇ groups"}, {"frequency_cm-1": 533, "symmetry": "A (∥ b)", "relative_intensity": 16, "raman_active": true, "kinetic_energy": "O 76%, Si 22%", "motion": "bends Si₂O₇ groups"}, {"frequency_cm-1": 534, "symmetry": "B (⊥ b)", "relative_intensity": 33, "raman_active": true, "kinetic_energy": "O 75%, Si 23%", "motion": "bends Si₂O₇ groups"}, {"frequency_cm-1": 539, "symmetry": "A (∥ b)", "relative_intensity": 5, "raman_active": true, "kinetic_energy": "O 77%, Si 22%", "motion": "bends Si₂O₇ groups"}, {"frequency_cm-1": 552, "symmetry": "B (⊥ b)", "relative_intensity": 14, "raman_active": true, "kinetic_energy": "O 81%, Si 18%", "motion": "bends Si₂O₇ groups"}, {"frequency_cm-1": 665, "symmetry": "B (⊥ b)", "relative_intensity": 1, "raman_active": true, "kinetic_energy": "Si 54%, O 46%", "motion": "stretches Si–O symmetrically"}, {"frequency_cm-1": 668, "symmetry": "A (∥ b)", "relative_intensity": 3, "raman_active": true, "kinetic_energy": "Si 54%, O 45%", "motion": "stretches Si–O symmetrically"}, {"frequency_cm-1": 839, "symmetry": "A (∥ b)", "relative_intensity": 23, "raman_active": true, "kinetic_energy": "O 81%, Si 19%", "motion": "stretches Si–O"}, {"frequency_cm-1": 843, "symmetry": "B (⊥ b)", "relative_intensity": 29, "raman_active": true, "kinetic_energy": "O 81%, Si 19%", "motion": "stretches Si–O"}, {"frequency_cm-1": 860, "symmetry": "A (∥ b)", "relative_intensity": 71, "raman_active": true, "kinetic_energy": "O 60%, Si 40%", "motion": "stretches Si–O antisymmetrically"}, {"frequency_cm-1": 877, "symmetry": "B (⊥ b)", "relative_intensity": 67, "raman_active": true, "kinetic_energy": "O 62%, Si 38%", "motion": "stretches Si–O antisymmetrically"}, {"frequency_cm-1": 885, "symmetry": "A (∥ b)", "relative_intensity": 4, "raman_active": true, "kinetic_energy": "O 65%, Si 35%", "motion": "stretches Si–O antisymmetrically"}, {"frequency_cm-1": 886, "symmetry": "B (⊥ b)", "relative_intensity": 23, "raman_active": true, "kinetic_energy": "O 63%, Si 36%", "motion": "stretches Si–O antisymmetrically"}, {"frequency_cm-1": 917, "symmetry": "A (∥ b)", "relative_intensity": 7, "raman_active": true, "kinetic_energy": "O 63%, Si 37%", "motion": "stretches Si–O"}, {"frequency_cm-1": 919, "symmetry": "B (⊥ b)", "relative_intensity": 100, "raman_active": true, "kinetic_energy": "O 64%, Si 36%", "motion": "stretches Si–O"}, {"frequency_cm-1": 974, "symmetry": "A (∥ b)", "relative_intensity": 29, "raman_active": true, "kinetic_energy": "O 60%, Si 39%", "motion": "stretches Si–O antisymmetrically"}, {"frequency_cm-1": 976, "symmetry": "B (⊥ b)", "relative_intensity": 45, "raman_active": true, "kinetic_energy": "O 60%, Si 40%", "motion": "stretches Si–O antisymmetrically"}, {"frequency_cm-1": 982, "symmetry": "A (∥ b)", "relative_intensity": 73, "raman_active": true, "kinetic_energy": "O 61%, Si 39%", "motion": "stretches Si–O antisymmetrically"}, {"frequency_cm-1": 1018, "symmetry": "B (⊥ b)", "relative_intensity": 54, "raman_active": true, "kinetic_energy": "O 64%, Si 36%", "motion": "stretches Si–O antisymmetrically"}, {"frequency_cm-1": 1059, "symmetry": "A (∥ b)", "relative_intensity": 20, "raman_active": true, "kinetic_energy": "O 83%, Si 17%", "motion": "stretches Si–O antisymmetrically"}, {"frequency_cm-1": 1067, "symmetry": "B (⊥ b)", "relative_intensity": 62, "raman_active": true, "kinetic_energy": "O 80%, Si 20%", "motion": "stretches Si–O antisymmetrically"}]}, "structure": {"cell": {"a": 5.382, "b": 12.168, "c": 7.929, "beta": 108.82}, "sites": [["La", "2a", 0.0229, 0, 0.4213], ["La", "2a", 0.2878, 0.9745, 0.9707], ["La", "2a", 0.4359, 0.2535, 0.2999], ["Si", "2a", 0.217, 0.6611, 0.9347], ["Si", "2a", 0.3903, 0.5494, 0.3156], ["O", "2a", 0.0884, 0.1226, 0.129], ["O", "2a", 0.1008, 0.5075, 0.3072], ["O", "2a", 0.2698, 0.7876, 0.9021], ["O", "2a", 0.359, 0.5935, 0.811], ["O", "2a", 0.377, 0.6219, 0.1381], ["O", "2a", 0.4125, 0.9487, 0.6966], ["O", "2a", 0.4474, 0.1112, 0.5031], ["Cl", "2a", 0.0122, 0.75, 0.4937], ["Cl", "2a", 0.1593, 0.3743, 0.9405], ["Cl", "2a", 0.4583, 0.8803, 0.3362]], "relaxed_in": "r²SCAN", "starting_structure": "a measured one from the Crystallography Open Database"}, "ground_state": {"method": "r²SCAN", "program": "dft", "energy_above_hull_meV_per_atom": 0, "magnetic_order": "none"}, "notes_on_the_results": {"notes": ["The Born charges, as means over directions and each element's atoms, are 4.19 for La, 3.33 for Si, −2.17 for O and −1.34 for Cl. A line's dipole needn't follow from the mean Born charges, since their principal values run from −3.28 to −1.24 for O and from −1.81 to −0.77 for Cl."]}, "run_times": {"this_property": ["r²SCAN DFPT Γ-point phonons, permittivity and Born charges with their ground state (30 atoms, 24 k-points, further k-points of its own for the field's response): 2.5 min on 16 vCPUs (AMD EPYC)."]}}